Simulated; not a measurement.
{"title": "A matched pair for the selective deposition of Al₂O₃: AlMe₂(OiPr), with AcOH as the inhibitor, on Cu(111) and on SiO₂", "precursor": "AlMe₂(OiPr) [isopropoxodimethylaluminium]", "inhibitor": "AcOH [acetic acid]", "co-reactant": "H₂O [water]", "series": ["Selective deposition: each precursor, after AcOH [acetic acid], on two surfaces. The first is bare Cu(111), and the second is amorphous SiO₂ with 4.1 OH per nm²", "Selective deposition: AlMe₂(OiPr) [isopropoxodimethylaluminium], after each inhibitor, on two surfaces. The first is bare Cu(111), and the second is amorphous SiO₂ with 4.1 OH per nm²"], "method": "Plane-wave PAW DFT, on periodic slabs. Learned potentials quenched any glass and proposed the poses and paths, and r²SCAN+rVV10 refined the lowest, so it gives the structures, bond lengths and charges. The other functionals' energies are single points on those structures, with hybrids only where the slab has a gap. A lower pose or path may exist, and only a few sorts of first reaction were searched. On a layer those were up to three sorts at what is left of the surface, and one attack on the inhibitor.", "known_errors": "Such calculations failed our test of whether they predict a measured selectivity. A kinetic rule, which we fixed beforehand, turned their energies into a call of growth on one surface, on the other, or with no selectivity. It was right for 22 of 50 published cases (44%), where always saying “no selectivity” is right for 25. Of the 25 selective cases it got 6 and had 3 backwards, and it called 9 of the other 25 selective. Where all the functionals agreed it was right for 19 of 38. On 24 further cases it got 11, as does that same guess. This tests the slabs, the energies and that rule together, and says nothing of any one energy's accuracy. The simpler comparisons of rates that are given here weren't tested themselves, and neither they nor the methods' agreement should be read as a forecast of whether or where a film grows. Each surface is one small, ideal patch, which is taken to stay as it is. A rate is that of the most reactive site that was found, however scarce, so a face with few such sites can seem as reactive as one with many. Steps, grain boundaries, dirt, later reactions, the precursor's decomposition in the gas and the growth of nuclei are left out, so a ratio of first steps' rates isn't a film's selectivity. This method's transition states missed our check against measurements: r²SCAN+rVV10 put 18 of 19, mostly of small molecules on silicon and metals, lower against the gas than experiments do, and was off by 0.38 eV on average (76% of their mean size, or 3.7 decades in a rate at 250 °C), and rev-vdW-DF2 by 0.30 eV (59%). A second check judged r²SCAN+rVV10's mean errors by pass marks that we fixed beforehand. Its measurements are mostly of small molecules, and its desorptions mostly of weakly bound ones, near 200 K. The 55 free-energy barriers to desorption from metals were 22% off, mostly too high, which passes, but is no better than guessing one value for all (rev-vdW-DF2 was 30% off, mostly too low, and misses). Without Au and Ag r²SCAN+rVV10's error is 32%, which would miss. The 31 on bare oxides and graphite were 18% off, which passes (rev-vdW-DF2 was 29% off, and misses). The 20 prefactors of desorption were 1.5 decades off, mostly too high, which only just passes, but is no better than guessing one value for all. The 16 free-energy barriers to a first reaction on metals were 26% off, mostly too low, which misses (rev-vdW-DF2 was 26% off, mostly too low, and misses). The 14 free-energy barriers to a layer's decomposition on metals were 51% off, mostly too high, which misses, and is no better than guessing one value for all (rev-vdW-DF2 was 50% off, and misses). The worst was four times too high, in a perfect layer that left its fragments no free site, and 3 more layers gave no value. The 10 chances that a precursor reacts at a collision were 4.2 decades off, too high in 8, which misses, and is no better than guessing one value for all (rev-vdW-DF2 was 4.0 decades off, too high in 8, and misses). About half of those references are our estimates from the dose that saturates a face, whereas the calculation is for its best site. The 12 chances that H₂ or CH₄ reacts at a collision with a metal were 1.6 decades off, too high in 12, which passes (rev-vdW-DF2 was 1.0 decades off, too high in 10, and passes). The 43 full layers' densities were 27% off, which misses. On metals the outcome was right for 42 of 43 molecules that react on heating, and 18 of 27 that leave whole, which misses. Another 5 of its slowest cases hadn't ended. No rate was checked for a precursor of Mo, Ru or Hf, on a native oxide, or for any precursor on a layer. The SiO₂ slab isn't in its lowest form. The values here count from the slab as it was prepared, unless they say otherwise.", "definitions": "Energies are electronic ones, in eV, with no zero-point term. A binding energy, a top and a reaction energy count from the surface and the molecule apart, and are negative where they lie lower. A reaction's top is its highest saddle, or what stands in for one, and its products may lie higher still. Its barrier is that top above the whole molecule's bound state, as it's given. No barrier was searched between that state and the gas or a path's start, so the desorption barrier is taken as the binding's size. A reaction's values are those of the site where its path was followed, and its product may lie lower at another. A table of the fastest reaction's rates takes each method's own fastest at each temperature. But on a layer each reaction's way in from the gas was followed too, and gives the top where it's the harder step. A layer's loss counts from the intact layer, with any co-reactant apart. It's that of one of the better-held molecules, so a weaker one may go sooner, and the last ones later. A method that has no value for it is given r²SCAN+rVV10's in the fates. Those and the uptakes are a freshly dosed layer's, before any co-reactant. A star marks what is bound to the surface, and ·H a molecule or ligand that has taken up a hydrogen.", "rates": {"about": "Rates are by transition-state theory, from each named method's energies on r²SCAN+rVV10's structures, with a value for each temperature. The spread is the range of the methods' logarithms. rev-vdW-DF2 and optB88-vdW are close kin, so their agreement shows little. Gases are ideal, with their translation, rigid rotation, symmetry number and spin. Calculated vibrations are r²SCAN+rVV10's harmonic ones, of the whole molecule and of the surface's light atoms that it engages. A small imaginary one counts as real, and any under 50 cm⁻¹ is raised to that. Estimated vibrations come from a rule of ours, which turns a gas's rigid motions into soft vibrations and is fitted to calculated ones, so their prefactors are only typical ones. On 919 calculated states, most of them outside that fit, it misses the free energy's thermal part by 12% on average (about 13-fold in a rate at 280 °C), and by far more with bulky ligands, so it's shifted to match a like calculated state where there is one. For a bulky precursor that is bonded or reacting on an insulator's layer, that shift instead comes from fits of ours to how tightly its structure is held, made on about 4,000 calculated states. With each face left out in turn, they miss those states' thermal part by 5% on average (about threefold in a rate at 250 °C). They're less sure in the most crowded states, and at a top that is no saddle. On a conductor's layer the same fits are used, and are less sure, since they were made on insulators. They're corrected there by half of their mean miss on the clean face, for that precursor or else for others. Every site is taken to cover 0.2 nm², to match the calculated one, to ignore its neighbours and to trap each molecule that strikes it while it's empty. Desorption follows from that by detailed balance. “At once” marks a constant over kT/h, about 10¹³ s⁻¹, where this theory fails and no spread is given. A reaction's rate is how fast an unreacted site is converted for good, if that were its only reaction. A product can fall back until its by-product leaves, or until a further step uses it up, which is assumed to take a second. Only the time that a site spends unreacted is counted, so a rate can exceed that step's. A reaction with no barrier, whose product lies below the bound molecule, is taken straight from the gas, with no wait as that molecule, so its rate is an upper limit. A layer's group that leaves as a molecule counts as lost only once it's in the gas. An H atom that splits off an arriving molecule on a metal is assumed not to return. The rate includes the wait for a molecule, so it can't exceed the collisions, and methods that all reach that limit may still differ on the barrier. Tunnelling, other conformers and a weakly bound molecule's free gliding are left out, so the spread isn't the whole error. These are single steps on an ideal face, and not rates of growth.", "celsius": [150, 250, 350], "pressures_Pa": {"inhibitor": 100, "co-reactant": 100}}, "surfaces": {"Cu(111)": {"is": "bare Cu(111)", "work_function_eV": {"r²SCAN+rVV10": 4.93}}, "SiO₂": {"is": "amorphous SiO₂ with 4.1 OH per nm²", "note": "This is one patch of 1.5 nm² of one glass, whose sites differ from each other and from other patches'. It has strained small rings, and hollows about 5 Å deep.", "its_form_here": "These are the values of another form of the surface, 0.02 eV below the prepared one in r²SCAN+rVV10, to which it relaxed once a molecule was taken off.", "slab's_band_edges_from_the_vacuum_eV": {"r²SCAN+rVV10": {"highest_filled": -7.92, "lowest_empty": -1.73}, "HSE06-D3(BJ)": {"highest_filled": -8.86, "lowest_empty": -1.55}}}}, "precursor_on_the_clean_surfaces": {"Cu(111)": {"cell": "0.88 nm², 64 atoms before the gas, 4×4 k-points and 540 eV", "whole_molecule": {"held_by": "1 bond between its O and the face's Cu and 3 bonds between its Al and the face's Cu", "shortest_distances_Å": {"its O to the face's Cu": 2.02, "its Al to the face's Cu": 2.65}, "its_most_stretched_bond": "Al–O, by 6%", "bader_charge_of_the_bound_molecule_e": 0.03, "binding_energy_eV": {"r²SCAN+rVV10": -1.56, "rev-vdW-DF2": -1.14, "optB88-vdW": -1.29, "spread": "0.42 eV (27%)"}, "vibrations": "calculated", "desorption": {"log10_prefactor_per_second_at_250_C": 18.3, "log10_rate_constant_per_second": {"r²SCAN+rVV10": [0.4, 6.1], "rev-vdW-DF2": [5.3, 7.8, 9.5], "optB88-vdW": [3.6, 6.4, 8.3]}}}, "fastest_reaction_by_r²SCAN+rVV10_at_250_C": {"equation": "AlMe₂(OiPr) → C₅H₁₂AlO* + H*, by C–H scission", "doubts": ["Some of these results are doubtful; see the notes after them."], "sort": "scission of one of its C–H bonds", "lengths_at_its_top_Å": {"C–H, parting": 1.71}, "bader_charge_of_the_gas's_atoms_at_its_end_e": 0.25, "reaction_energy_eV": {"r²SCAN+rVV10": -0.97, "rev-vdW-DF2": -0.57, "optB88-vdW": -0.64, "spread": "0.40 eV (41%)"}, "vibrations": "calculated", "log10_prefactor_per_second_at_250_C": 12.8, "notes_on_the_results": {"doubts": ["By r²SCAN+rVV10 at 250 °C its H could return within a second, so its rate holds only if that H is carried off."]}}, "other_reactions": [{"equation": "AlMe₂(OiPr) → AlMe(OiPr)* + Me*", "r²SCAN+rVV10": {"reaction_energy_eV": -1.48}, "notes_on_the_results": {"doubts": ["At 250 °C its product mostly falls back."]}}, {"equation": "AlMe₂(OiPr) → AlMe₂* + OiPr*", "r²SCAN+rVV10": {"reaction_energy_eV": -0.96}, "notes_on_the_results": {"doubts": ["At 250 °C its product mostly falls back."]}}]}, "SiO₂": {"cell": "1.45 nm², 101 atoms before the gas, 1×1 k-points and 540 eV", "whole_molecule": {"held_by": "1 bond between its Al and the face's O and 1 hydrogen bond between its O and the face's H", "shortest_distances_Å": {"its Al to the face's O": 1.99, "its O to the face's H": 1.37}, "its_most_stretched_bond": "Al–O, by 5%", "bader_charge_of_the_bound_molecule_e": 0.12, "binding_energy_eV": {"r²SCAN+rVV10": -1.82, "rev-vdW-DF2": -1.62, "optB88-vdW": -1.93, "HSE06-D3(BJ)": -1.81, "ωB97M-V": -1.75, "spread": "0.31 eV (17%)"}, "vibrations": "calculated", "desorption": {"log10_prefactor_per_second_at_250_C": 20.6, "log10_rate_constant_per_second": {"r²SCAN+rVV10": [-0.5, 3.6, 6.3], "rev-vdW-DF2": [2.0, 5.5, 7.9], "optB88-vdW": [-1.8, 2.5, 5.4], "HSE06-D3(BJ)": [-0.4, 3.6, 6.3], "ωB97M-V": [0.4, 4.2, 6.9], "spread": [3.0, 2.5]}}}, "fastest_reaction_by_r²SCAN+rVV10_at_250_C": {"equation": "O–H* + AlMe₂(OiPr) → O–AlMe₂* + iPrOH", "doubts": ["Some of these results are doubtful; see the notes after them."], "sort": "exchange of its OiPr with the face's O–H", "reaction_energy_with_the_by_product_in_the_gas_eV": {"r²SCAN+rVV10": -1.16, "rev-vdW-DF2": -0.99, "optB88-vdW": -1.08, "HSE06-D3(BJ)": -1.17, "ωB97M-V": -1.14, "spread": "0.18 eV (16%)"}, "desorption_barrier_of_the_by_product_eV": {"r²SCAN+rVV10": 0.92, "rev-vdW-DF2": 0.85, "optB88-vdW": 0.93, "HSE06-D3(BJ)": 0.87, "ωB97M-V": 0.87, "spread": "0.08 eV (9%)"}, "vibrations": "calculated", "notes_on_the_results": {"doubts": ["No barrier was found on the path to its product, so its rate is an upper limit."]}}, "other_reactions": [{"equation": "O–H* + AlMe₂(OiPr) → O–AlMe(OiPr)* + CH₄", "r²SCAN+rVV10": {"reaction_energy_with_the_by_product_in_the_gas_eV": -3.22}}, {"equation": "AlMe₂(OiPr) → AlC₄H₁₀O* + CH₃*", "r²SCAN+rVV10": {"reaction_energy_eV": -2.13}}]}}, "inhibitor_on_the_clean_surfaces": {"Cu(111)": {"cell": "0.88 nm², 64 atoms before the gas, 4×4 k-points and 540 eV", "whole_molecule": {"held_by": "1 bond between its O and the face's Cu", "shortest_distances_Å": {"its O to the face's Cu": 2.08}, "bader_charge_of_the_bound_molecule_e": -0.03, "binding_energy_eV": {"r²SCAN+rVV10": -0.67, "rev-vdW-DF2": -0.47, "optB88-vdW": -0.52, "spread": "0.20 eV (30%)"}, "vibrations": "calculated", "desorption": {"log10_prefactor_per_second_at_250_C": 16.1, "log10_rate_constant_per_second": {"r²SCAN+rVV10": [9.0, 10.4, 11.3], "rev-vdW-DF2": [11.4, 12.3, 12.9], "optB88-vdW": [10.8, 11.8, 12.5], "spread": [2.4, 1.9, 1.6]}}}, "fastest_reaction_by_r²SCAN+rVV10_at_250_C": {"equation": "AcOH → OAc* + H*, by O–H scission", "doubts": ["Some of these results are doubtful; see the notes after them."], "sort": "scission of its O–H bond", "lengths_at_its_top_Å": {"O–H, parting": 1.51}, "bader_charge_of_the_gas's_atoms_at_its_end_e": -0.95, "reaction_energy_eV": {"r²SCAN+rVV10": -1.16, "rev-vdW-DF2": -0.72, "optB88-vdW": -0.79, "spread": "0.44 eV (38%)"}, "vibrations": "calculated", "log10_prefactor_per_second_at_250_C": 13.1, "notes_on_the_results": {"doubts": ["By r²SCAN+rVV10 at 250 °C its H could return within a second, so its rate holds only if that H is carried off."]}}, "other_reactions": [{"equation": "AcOH → C₂H₃O₂* + H*, by C–H scission", "r²SCAN+rVV10": {"reaction_energy_eV": -0.23}}]}, "SiO₂": {"cell": "1.45 nm², 101 atoms before the gas, 1×1 k-points and 540 eV", "whole_molecule": {"held_by": "2 hydrogen bonds between its O and the face's H and 1 hydrogen bond between its H and the face's O", "shortest_distances_Å": {"its O to the face's H": 1.74, "its H to the face's O": 1.82}, "bader_charge_of_the_bound_molecule_e": 0.03, "binding_energy_eV": {"r²SCAN+rVV10": -1.1, "rev-vdW-DF2": -1.05, "optB88-vdW": -1.18, "HSE06-D3(BJ)": -1.12, "ωB97M-V": -1.06, "spread": "0.13 eV (12%)"}, "vibrations": "calculated", "desorption": {"log10_prefactor_per_second_at_250_C": 17.8, "log10_rate_constant_per_second": {"r²SCAN+rVV10": [5.9, 8.2, 9.7], "rev-vdW-DF2": [6.5, 8.7, 10.1], "optB88-vdW": [4.9, 7.4, 9.0], "HSE06-D3(BJ)": [5.7, 8.0, 9.6], "ωB97M-V": [6.4, 8.6]}}}, "fastest_reaction_by_r²SCAN+rVV10_at_250_C": {"equation": "OH* + AcOH → OAc* + H₂O", "sort": "condensation of its O–H with the face's O–H group", "lengths_at_its_top_Å": {"O–H, parting": 1.17, "Si–O, parting": 1.78, "H–O, forming": 1.22, "Si–O, forming": 1.84}, "reaction_energy_with_the_by_product_in_the_gas_eV": {"r²SCAN+rVV10": 0.02, "rev-vdW-DF2": 0.08, "optB88-vdW": -0.01, "HSE06-D3(BJ)": 0.03, "ωB97M-V": -0.02, "spread": "0.10 eV"}, "the_same_with_the_product_settled_to_a_lower_form_which_the_rates_do_not_use_eV": {"r²SCAN+rVV10": -0.14, "rev-vdW-DF2": -0.14, "optB88-vdW": -0.2, "HSE06-D3(BJ)": -0.17}, "desorption_barrier_of_the_by_product_eV": {"r²SCAN+rVV10": 0.55, "rev-vdW-DF2": 0.53, "optB88-vdW": 0.59, "HSE06-D3(BJ)": 0.54, "ωB97M-V": 0.48, "spread": "0.11 eV (20%)"}, "vibrations": "calculated", "log10_prefactor_per_second_at_250_C": 12.2}, "other_reactions": [{"equation": "AcOH → OAc* + H*, by O–H scission, opening one of the face's Si–O bonds", "doubts": ["Its top is the highest structure on the lowest way through all that DFT's search calculated, and may be no true saddle.", "Some of these results are doubtful; see the notes after them."], "r²SCAN+rVV10": {"reaction_energy_eV": -0.92}, "notes_on_the_results": {"doubts": ["At 250 °C its product mostly falls back.", "Its top has no imaginary vibration among the atoms that were moved, so it's very flat, or needs more of the face to move."]}}]}}, "inhibitor_layers": {"Cu(111)": {"form": "a layer of C₂H₃O₂ from AcOH, held by O–Cu bonds (AcOH → C₂H₃O₂* + ½ H₂)", "molecules_per_nm2": 6.7, "height_Å": 4.5, "bonds_to_the_face": {"O–Cu": {"for_each_molecule": 2.2, "mean_Å": 2.01}}, "share_of_the_face_hidden_from_above": 0.97, "widest_opening_from_above_Å": 0.6, "widest_opening_with_one_missing_Å": 2.1, "energy_of_adding_the_first_eV": {"r²SCAN+rVV10": -0.81, "rev-vdW-DF2": -0.52, "optB88-vdW": -0.62, "spread": "0.29 eV (36%)"}, "loss_by_heat": {"equation": "C₂H₃O₂* → C₂H₃O* + O*", "doubts": ["An acid's layer on a metal may also decompose by C–H scission, which wasn't searched, and so may go far sooner than this.", "Some of these results are doubtful; see the notes after them."], "reaction_energy_eV": {"r²SCAN+rVV10": 2.23, "rev-vdW-DF2": 2.28, "optB88-vdW": 2.32, "spread": "0.09 eV (4%)"}, "vibrations": "calculated and estimated", "log10_rate_of_crossing_its_top_per_molecule_per_second": {"r²SCAN+rVV10": [-14.0, -8.8, -5.3], "rev-vdW-DF2": [-14.0, -8.8, -5.3], "optB88-vdW": [-14.5, -9.2, -5.6], "spread": [0.5, 0.4, 0.3]}, "notes_on_the_results": {"doubts": ["By r²SCAN+rVV10 at 250 °C its product mostly falls back, so its rate of crossing is an upper limit on its decomposing by this path.", "In C₂H₃O₂* → C₂H₃O* + O* nothing was followed to the gas. Its products lie where the path ended, which may be far above their lowest places. So the molecule may decompose nearly as fast as it crosses that top.", "At the top of C₂H₃O₂* → CH₃* + CO₂ one of the face's Cu atoms is pulled 3.0 Å out of it. The top's energy includes that, so it isn't the reaction's on a flat face."]}}, "loss_by_H₂O": {"equation": "C₂H₃O₂* + H₂O → AcOH + OH*", "doubts": ["Some of these results are doubtful; see the notes after them."], "reaction_energy_with_the_by_product_in_the_gas_eV": {"r²SCAN+rVV10": 0.68, "rev-vdW-DF2": 0.58, "optB88-vdW": 0.72, "spread": "0.14 eV (21%)"}, "vibrations": "calculated", "log10_rate_per_molecule_per_second": {"r²SCAN+rVV10": [-0.4, 0.9, 1.3], "rev-vdW-DF2": [-1.0, -0.6, -0.3], "optB88-vdW": [-1.1, -0.4, -0.1], "spread": [0.7, 1.5, 1.6]}, "notes_on_the_results": {"doubts": ["This is of H₂O's binding. The face has rearranged under the bound molecule, in that 2 of its Cu–O bonds parted. The binding includes that, and no barrier to it was searched for."]}}}, "SiO₂": {"form": "a layer of C₂H₃O₂ from AcOH, held by O–Si bonds, in place of some of the face's OH (AcOH + OH* → C₂H₃O₂* + H₂O)", "molecules_in_the_cell": 5, "molecules_per_nm2": 3.4, "height_Å": 2.2, "bonds_to_the_face": {"O–Si": {"for_each_molecule": 1.0, "mean_Å": 1.65}}, "hydrogen_bonds": {"the face's O–H to its O": {"for_each_molecule": 0.2, "mean_Å": 1.73}}, "share_of_the_face_hidden_from_above": 0.6, "widest_opening_from_above_Å": 4.5, "widest_opening_with_one_missing_Å": 7.0, "face's_protons_left_in_the_cell": {"O–H": 1}, "energy_of_adding_the_first_eV": {"r²SCAN+rVV10": -0.14, "rev-vdW-DF2": -0.14, "optB88-vdW": -0.2, "HSE06-D3(BJ)": -0.17}, "loss_by_heat": {"equation": "C₂H₃O₂* + H* → AcOH", "doubts": ["Some of these results are doubtful; see the notes after them."], "reaction_energy_with_the_by_product_in_the_gas_eV": {"r²SCAN+rVV10": 1.58, "rev-vdW-DF2": 1.35, "optB88-vdW": 1.54, "HSE06-D3(BJ)": 1.57, "ωB97M-V": 1.6, "spread": "0.25 eV (16%)"}, "vibrations": "calculated", "log10_rate_per_molecule_per_second": {"r²SCAN+rVV10": [0.2, 3.3, 5.2], "rev-vdW-DF2": [2.6, 4.8, 6.3], "optB88-vdW": [0.8, 5.8], "HSE06-D3(BJ)": [0.0, 2.8, 4.6], "ωB97M-V": [0.0, 3.3, 5.2]}, "notes_on_the_results": {"doubts": ["The step C₂H₃O₂* + H* → AcOH uses up a cell's 1 remaining acidic H, so by itself it can take at most 1 of its 5 molecules, and only thins the layer.", "The layer is crowded, in that its weakest molecule gains 0.3 eV less than a lone one in r²SCAN+rVV10. Any one molecule's loss can relieve that, so a fast loss may only thin the layer."]}}, "loss_by_H₂O": {"equation": "C₂H₃O₂* + H₂O → AcOH + OH*", "doubts": ["Some of these results are doubtful; see the notes after them."], "reaction_energy_with_the_by_product_in_the_gas_eV": {"r²SCAN+rVV10": 0.1, "rev-vdW-DF2": 0.1, "optB88-vdW": 0.23, "HSE06-D3(BJ)": 0.15, "ωB97M-V": 0.18, "spread": "0.13 eV (130%)"}, "vibrations": "calculated", "log10_rate_per_molecule_per_second": {"r²SCAN+rVV10": [2.2, 2.0, 1.9], "rev-vdW-DF2": [1.5, 1.4, 1.3], "optB88-vdW": [1.3, 1.3, 1.2], "HSE06-D3(BJ)": [0.7, 0.7, 0.8], "ωB97M-V": [-0.1, 0.1, 0.3], "spread": [2.3, 1.9, 1.6]}, "notes_on_the_results": {"doubts": ["One of its bonds parts where no saddle was located, so its saddle is that of another stage.", "The layer is crowded, in that its weakest molecule gains 0.3 eV less than a lone one in r²SCAN+rVV10. Any one molecule's loss can relieve that, so a fast loss may only thin the layer."]}}}}, "precursor_on_a_full_layer": {"Cu(111)": {"cell": "1.48 nm², with 178 atoms in the slab and its layer, 2×2 k-points and a cutoff of 540 eV", "doubts": ["Some of these results are doubtful; see the notes after them."], "not_searched": ["The clean face's reaction AlMe₂(OiPr) → AlMe₂* + OiPr* wasn't searched here."], "whole_molecule": {"held_by": "bonding of its Al to an inhibitor's O and bonding of its C to the face's Cu", "shortest_distances_Å": {"its C to the face's Cu": 2.11, "its Al to an inhibitor's O": 1.79}, "height_of_its_Al_above_the_undisturbed_layer's_highest_heavy_atom_Å": 0.0, "bader_charge_of_the_bound_molecule_e": 0.39, "binding_energy_eV": {"r²SCAN+rVV10": -0.78, "rev-vdW-DF2": -0.42, "optB88-vdW": -0.66, "spread": "0.36 eV (46%)"}, "vibrations": "estimated", "desorption": {"log10_rate_constant_per_second": {"r²SCAN+rVV10": [12.9, "at once", "at once"], "rev-vdW-DF2": ["at once", "at once", "at once"], "optB88-vdW": ["at once", "at once", "at once"]}}}, "other_reactions": [{"equation": "AlMe₂(OiPr) → AlMe(OiPr)* + Me*", "doubts": ["Some of these results are doubtful; see the notes after them."], "r²SCAN+rVV10": {"reaction_energy_eV": -1.66}, "notes_on_the_results": {"doubts": ["Its saddle wasn't followed down to the reactants and the products.", "Its product is a lower form that another search met, perhaps at another place, and no path to that form was searched.", "The search moved inhibitors by up to 2.8 Å across the face, and the energies include that. No barrier to those moves was calculated, so the layer may block more than this shows."]}}, {"equation": "AlMe₂(OiPr) → C₅H₁₂AlO* + H*, by C–H scission", "doubts": ["Some of these results are doubtful; see the notes after them."], "r²SCAN+rVV10": {"reaction_energy_eV": 0.07}, "notes_on_the_results": {"doubts": ["The search moved inhibitors by up to 2.4 Å across the face, and the energies include that. No barrier to those moves was calculated, so the layer may block more than this shows."]}}], "notes_on_the_results": {"doubts": ["The search moved inhibitors by up to 2.2 Å across the face, and the energies include that. No barrier to those moves was calculated, so the layer may block more than this shows."]}}, "SiO₂": {"note": "These take the layer as given, though r²SCAN+rVV10 doesn't show it to stay at 150 or 250 or 350 °C.", "cell": "1.45 nm², with 126 atoms in the slab and its layer, 1×1 k-points and a cutoff of 540 eV", "not_searched": ["The clean face's reaction AlMe₂(OiPr) → AlC₄H₁₀O* + CH₃* wasn't searched here."], "whole_molecule": {"held_by": "bonding of its Al to an inhibitor's O", "shortest_distances_Å": {"its Al to an inhibitor's O": 1.93}, "height_of_its_Al_above_the_undisturbed_layer's_highest_heavy_atom_Å": 0.4, "bader_charge_of_the_bound_molecule_e": 0.04, "binding_energy_eV": {"r²SCAN+rVV10": -1.46, "rev-vdW-DF2": -1.27, "optB88-vdW": -1.53, "HSE06-D3(BJ)": -1.44, "ωB97M-V": -1.46, "spread": "0.26 eV (18%)"}, "vibrations": "estimated", "desorption": {"log10_prefactor_per_second_at_250_C": 19.2, "log10_rate_constant_per_second": {"r²SCAN+rVV10": [3.1, 6.2, 8.2], "rev-vdW-DF2": [5.4, 8.1, 9.8], "optB88-vdW": [2.2, 5.5, 7.7], "HSE06-D3(BJ)": [3.4, 6.4, 8.5], "ωB97M-V": [3.1, 6.2, 8.3], "spread": [3.2, 2.6, 2.1]}}}, "fastest_reaction_by_r²SCAN+rVV10_at_250_C": {"equation": "O–H* + AlMe₂(OiPr) → O–AlMe₂* + iPrOH", "doubts": ["Some of these results are doubtful; see the notes after them."], "sort": "exchange of its OiPr with the face's O–H", "lengths_at_its_top_Å": {"O–H, parting": 1.7, "H–O, forming": 0.99, "Al–O, forming": 2.54}, "reaction_energy_with_the_by_product_in_the_gas_eV": {"r²SCAN+rVV10": -0.92, "rev-vdW-DF2": -0.71, "optB88-vdW": -0.86, "HSE06-D3(BJ)": -0.91, "ωB97M-V": -0.94, "spread": "0.23 eV (25%)"}, "vibrations": "calculated and estimated", "log10_prefactor_per_second_at_250_C": 11.6, "notes_on_the_results": {"doubts": ["Its product is a lower form that another search met, perhaps at another place, and no path to that form was searched."]}}, "other_reactions": [{"equation": "O–H* + AlMe₂(OiPr) → O–AlMe(OiPr)* + CH₄", "doubts": ["Some of these results are doubtful; see the notes after them."], "r²SCAN+rVV10": {"reaction_energy_with_the_by_product_in_the_gas_eV": -2.46}, "notes_on_the_results": {"doubts": ["Its saddle wasn't followed down to the reactants and the products."]}}, {"equation": "[C₂H₃O₂]* + AlMe₂(OiPr) → Me* + [C₂H₃O₂]AlMe(OiPr), where the inhibitor's group is in square brackets", "doubts": ["Some of these results are doubtful; see the notes after them."], "r²SCAN+rVV10": {"reaction_energy_with_the_by_product_in_the_gas_eV": -1.09}, "notes_on_the_results": {"doubts": ["Its saddle wasn't followed down to the reactants and the products."]}}]}}, "precursor_on_a_layer_with_one_molecule_missing": {"Cu(111)": {"cell": "1.48 nm², with 171 atoms in the slab and its layer, 2×2 k-points and a cutoff of 540 eV", "not_searched": ["The clean face's reaction AlMe₂(OiPr) → AlMe₂* + OiPr* wasn't searched here."], "whole_molecule": {"held_by": "bonding of its Al to an inhibitor's O and bonding of its C to the face's Cu", "shortest_distances_Å": {"its C to the face's Cu": 2.33, "its Al to an inhibitor's O": 1.83}, "height_of_its_Al_above_the_undisturbed_layer's_highest_heavy_atom_Å": 0.1, "bader_charge_of_the_bound_molecule_e": 0.21, "binding_energy_eV": {"r²SCAN+rVV10": -1.37, "rev-vdW-DF2": -0.97, "optB88-vdW": -1.22, "spread": "0.40 eV (29%)"}, "vibrations": "estimated", "desorption": {"log10_prefactor_per_second_at_250_C": 20.8, "log10_rate_constant_per_second": {"r²SCAN+rVV10": [5.6, 8.5, 10.4], "rev-vdW-DF2": [10.3, 12.3, "at once"], "optB88-vdW": [7.3, 9.9, 11.6], "spread": [4.7, null]}}}, "fastest_reaction_by_r²SCAN+rVV10_at_250_C": {"equation": "[C₂H₃O₂]* + AlMe₂(OiPr) → Me* + [C₂H₃O₂]AlMe(OiPr)*, where the inhibitor's group is in square brackets", "sort": "an attack at the O that anchors the inhibitor, with a ligand going to the face's Cu", "lengths_at_its_top_Å": {"Al–C, parting": 2.17, "Al–O, forming": 2.19}, "reaction_energy_eV": {"r²SCAN+rVV10": -2.24, "rev-vdW-DF2": -1.89, "optB88-vdW": -2.1, "spread": "0.35 eV (16%)"}, "vibrations": "estimated", "log10_prefactor_per_second_at_250_C": 11.5}, "other_reactions": [{"equation": "AlMe₂(OiPr) → AlMe(OiPr)* + Me*", "doubts": ["Some of these results are doubtful; see the notes after them."], "r²SCAN+rVV10": {"reaction_energy_eV": -2.17}, "notes_on_the_results": {"doubts": ["Its saddle wasn't followed down to the reactants and the products.", "The search moved inhibitors by up to 3.6 Å across the face, and the energies include that. No barrier to those moves was calculated, so the layer may block more than this shows."]}}, {"equation": "AlMe₂(OiPr) → C₅H₁₂AlO* + H*, by C–H scission", "doubts": ["Some of these results are doubtful; see the notes after them."], "r²SCAN+rVV10": {"reaction_energy_eV": -1.14}, "notes_on_the_results": {"doubts": ["The search moved inhibitors by up to 2.3 Å across the face, and the energies include that. No barrier to those moves was calculated, so the layer may block more than this shows."]}}]}, "SiO₂": {"note": "These take the layer as given, though r²SCAN+rVV10 doesn't show it to stay at 150 or 250 or 350 °C.", "cell": "1.45 nm², with 121 atoms in the slab and its layer, 1×1 k-points and a cutoff of 540 eV", "not_searched": ["The clean face's reaction AlMe₂(OiPr) → AlC₄H₁₀O* + CH₃* wasn't searched here."], "whole_molecule": {"held_by": "bonding of its Al to an inhibitor's O", "shortest_distances_Å": {"its Al to an inhibitor's O": 1.93}, "height_of_its_Al_above_the_undisturbed_layer's_highest_heavy_atom_Å": 0.4, "bader_charge_of_the_bound_molecule_e": 0.03, "binding_energy_eV": {"r²SCAN+rVV10": -1.44, "rev-vdW-DF2": -1.25, "optB88-vdW": -1.47, "HSE06-D3(BJ)": -1.38, "ωB97M-V": -1.43, "spread": "0.22 eV (15%)"}, "vibrations": "estimated", "desorption": {"log10_prefactor_per_second_at_250_C": 19.0, "log10_rate_constant_per_second": {"r²SCAN+rVV10": [3.2, 6.2, 8.3], "rev-vdW-DF2": [5.5, 8.1, 9.8], "optB88-vdW": [2.9, 6.0, 8.1], "HSE06-D3(BJ)": [6.8, 8.7], "ωB97M-V": [3.4, 6.4, 8.4]}}}, "fastest_reaction_by_r²SCAN+rVV10_at_250_C": {"equation": "O–H* + AlMe₂(OiPr) → O–AlMe₂* + iPrOH", "sort": "exchange of its OiPr with the face's O–H", "lengths_at_its_top_Å": {"O–H, parting": 1.08, "H–O, forming": 1.42, "Al–O, forming": 1.96}, "reaction_energy_with_the_by_product_in_the_gas_eV": {"r²SCAN+rVV10": -0.87, "rev-vdW-DF2": -0.72, "optB88-vdW": -0.83, "HSE06-D3(BJ)": -0.87, "ωB97M-V": -0.85, "spread": "0.15 eV (17%)"}, "desorption_barrier_of_the_by_product_eV": {"r²SCAN+rVV10": 1.03, "rev-vdW-DF2": 0.99, "optB88-vdW": 1.22, "HSE06-D3(BJ)": 1.07, "ωB97M-V": 1.09, "spread": "0.23 eV (22%)"}, "vibrations": "calculated and estimated", "log10_prefactor_per_second_at_250_C": 11.9}, "other_reactions": [{"equation": "O–H* + AlMe₂(OiPr) → O–AlMe(OiPr)* + CH₄", "r²SCAN+rVV10": {"reaction_energy_with_the_by_product_in_the_gas_eV": -2.65}}, {"equation": "[C₂H₃O₂]* + AlMe₂(OiPr) → Me* + [C₂H₃O₂]AlMe(OiPr), where the inhibitor's group is in square brackets", "doubts": ["Its way in between the inhibitors wasn't followed all the way from the gas, and may have a higher point.", "Some of these results are doubtful; see the notes after them."], "r²SCAN+rVV10": {"reaction_energy_with_the_by_product_in_the_gas_eV": -1.12}, "notes_on_the_results": {"doubts": ["Its saddle wasn't followed down to the reactants and the products."]}}]}}, "comparison": {"about": "These are calculated steps on ideal slabs, and no forecast of whether or where a film grows, even where the methods agree. A rule that we built on such steps called 22 of 50 published cases of selective deposition rightly (44%), where always saying “no selectivity” gets 25. What follows comes from the same states as the rates above. The precursor's uptake is how often an empty site gains it for at least a second. Where the bound molecule stays that long, every collision is assumed to count, less any that a calculated saddle before that state turns back. Otherwise it's the collisions times the chance of its likeliest reaction that leaves its central atom there. It has a range where a product can fall back or carry that atom off, or where the whole molecule, if it ignored its neighbours, would fill most sites but leaves within a second, as the further step that uses that state up takes a second or no time. Where r²SCAN+rVV10 has a by-product leave within that second, its calculated exit is the further step, and gives no range. By our own criterion the inhibitor stays where a lone molecule takes the layer's form within 100 s at 100 Pa, and then can't return to the gas within a second. A form that loses an H to a metal, or an acidic one to a bare metallic nitride's N or a metal's adsorbed O (whose hop to the metal is assumed), stays instead unless it's over 0.2 eV uphill in free energy, with that H adsorbed or gone as H₂ at 0.1 Pa, and always where we lack the H's energy. The layer is then taken to be complete, unless heat removes one of its molecules, or takes one over the top of a scission on a metal (other than a β hydrogen's), within a second, which may only thin it, and the precursor then has no rate. Nor has it where a form that wouldn't last crosses such a top, or loses one of two fragments other than H, sooner than it returns to the gas. Otherwise, where no form stays the surface is taken to be clean, though a few molecules may still break there, and where only another form does, whose layer wasn't calculated, the precursor has no rate. A layer is full by our own cut-off on what a further molecule gains, and a missing molecule's site is as it was before the inhibitor came. Further bonds, cross-links and reactions of a molecule's leftover ligands are left out, and only a few sorts of loss were searched. A form that has given off a by-product is assumed not to return, though on a hydroxylated oxide it might, by taking a neighbouring OH's proton.", "the_inhibitor's_fate": {"Cu(111)": {"note": "These leave out a possible way of decomposing, which wasn't searched.", "r²SCAN+rVV10": ["stays", "stays", "stays"], "rev-vdW-DF2": ["stays", "stays", "stays but may not fill its layer"], "optB88-vdW": ["stays", "stays", "stays"]}, "SiO₂": {"r²SCAN+rVV10": ["is thinned by heat", "is thinned by heat", "is thinned by heat"], "rev-vdW-DF2": ["is thinned by heat", "is thinned by heat", "is thinned by heat"], "optB88-vdW": ["is thinned by heat", "is thinned by heat", "is thinned by heat"], "HSE06-D3(BJ)": ["stays", "is thinned by heat", "is thinned by heat"], "ωB97M-V": ["is thinned by heat", "is thinned by heat", "is thinned by heat"]}}, "log10_of_the_precursor's_uptake_on_Cu(111)_over_that_on_SiO₂": {"without the inhibitor": {"r²SCAN+rVV10": [0.0, 0.0, 0.0], "rev-vdW-DF2": [-0.4, "-1.3 to -0.1", "-1.9 to -0.4"], "optB88-vdW": [-0.1, -0.6, "-1.3 to -0.2"], "spread": [0.4, 1.3, 1.9]}}, "at_250_C": {"the inhibitor": "By r²SCAN+rVV10, on Cu(111) the inhibitor stays, and on SiO₂ it is thinned by heat. On Cu(111) the layer's form lasts only if the H that it loses is carried off. On Cu(111) H₂O removes a better-held molecule of the layer in about 10^-1 s (C₂H₃O₂* + H₂O → AcOH + OH*, +0.7 eV). What that leaves can differ from the calculated gap. On Cu(111) the layer may decompose far sooner than calculated, by a scission that wasn't searched. On SiO₂ heat removes a better-held molecule of the layer in about 10^-3 s (C₂H₃O₂* + H* → AcOH, +1.6 eV), but that uses up the acidic H, and so only thins it. What that leaves can differ from the calculated gap. On SiO₂ H₂O removes a better-held molecule of the layer in very roughly 10^-2 s (C₂H₃O₂* + H₂O → AcOH + OH*, +0.1 eV). What that leaves can differ from the calculated gap.", "without the inhibitor": "By r²SCAN+rVV10, on Cu(111) the precursor is taken up by reacting (AlMe₂(OiPr) → C₅H₁₂AlO* + H*, by C–H scission), at about 10^4 s⁻¹. On Cu(111) that holds only if the H that it loses doesn't return. On SiO₂ the precursor is taken up by reacting (O–H* + AlMe₂(OiPr) → O–AlMe₂* + iPrOH), at about 10^4 s⁻¹. On SiO₂ DFT didn't search for a barrier on the way to that path's start, so the rate may be too high. Its calculated uptake is within tenfold on the two by r²SCAN+rVV10 and optB88-vdW, but left undecided between the two by rev-vdW-DF2. It's over 1 s⁻¹ on both by all 3 methods."}}}